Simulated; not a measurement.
{"reaction": "WOCl4 + NH3 → WOCl3(NH2) + HCl", "what": "Exchange of Cl in tetrachlorooxotungsten with NH3, in the gas", "ligands": {"NH2": "amido"}, "about": "Each species is calculated as one uncharged molecule in vacuum, in its lowest form found, whatever its form in a real solid, liquid or vapour. Molecules are chosen to fill series, and some have never been made.", "series": ["Exchange of X in W(O)X4 with NH3, in the gas", "Exchange of Cl in WOCl4 with a co-reactant, in the gas"], "method": {"program": "The DFT code, in Gaussian basis sets, with all electrons and scalar relativity (X2C).", "structures": "Shapes, conformers and spins were searched with the learned potential OrbMol-v2. The lowest few of each spin were then relaxed in PBE0-D3(BJ), which also gave the harmonic vibrations. That used x2c-TZVPPall on C and H, and the energies' basis on other atoms.", "energies": "Single points on those structures, each with a search for lower electronic states, in x2c-TZVPPall (quadruple zeta from K on) with added diffuse functions, and with no counterpoise correction. Open shells are unrestricted, and so is a singlet where that lowers it. Each species has the spin that is lowest in ωB97M-V, which is the main method. ωB97M(2) is a double hybrid.", "CCSD(T)": "On restricted Hartree–Fock orbitals, in x2c-TZVPPall, plus MP2's change on going to x2c-QZVPPall with added diffuse functions. Hf to Hg instead have cc-pwCVTZ-PP and cc-pwCVQZ-PP, with core potentials. The valence is correlated, with any shells just under it, and the rest is frozen. It isn't extrapolated to a complete basis.", "thermal_terms": "An ideal gas at 1 bar, of rigid rotors with PBE0-D3(BJ)'s unscaled harmonic vibrations. The entropy of modes under about 100 cm⁻¹ is damped by Grimme's formula. Only one conformer counts, so entropies and free energies of floppy molecules are rough. All the methods share these terms, and the spin–orbit shift.", "charges_and_bond_orders": "Intrinsic charges and spin populations come from the DFT code's own form of intrinsic atomic orbitals, and bond orders are Wiberg–Mayer indices in similar orbitals.", "spin_orbit_coupling": "Its shift is that of self-consistent two-component PBE0, in a triple-zeta basis with spin–orbit core potentials on heavy atoms. A light degenerate radical has its first-order lowering instead, and a free F, Cl or Br atom has its hydride's shift plus that lowering (an atom's from the DFT code's built-in PBE atom)."}, "check_against_measurements": "This reaction counts as unchecked, as the check had too few cases like it. On 30 measured exchange enthalpies (nearly all the mean, per ligand, of replacing all of a centre's halides, methyls or hydrides with HF or water), ωB97M-V is off by a mean of 5 kJ/mol (11%), and passes the marks that were set beforehand.", "check_of_the_search": "Of 139 random reactions that were searched again, with 2.5 times the effort and other random starts, 0 of 263 species and 2 of 32 saddles came out over 4 kJ/mol lower. The largest fall in a barrier was 41 kJ/mol (13%). The reaction enthalpies moved by a mean of 0.1 kJ/mol (0.04%). That leaves out 1 whose repeat hadn't ended.", "products_less_reactants": {"enthalpy_at_298_K_kJ_per_mol": {"ωB97M-V": 20.3, "PBE0-D3(BJ)": 25.8, "r²SCAN-D4": 29.0, "ωB97M(2)": 21.4, "CCSD(T)": 16.5}, "agreement": "The 5 values agree on its sign. They span 13 kJ/mol, or 62% of ωB97M-V's.", "its_parts_kJ_per_mol": {"ωB97M-V electronic energy": 29.2, "spin–orbit shift": 0.0, "PBE0-D3(BJ) zero-point energy": -9.2, "heating to 298 K": 0.3}, "PBE0-D3(BJ)_entropy_at_298_K_J_per_mol_K": 13, "ωB97M-V_Gibbs_energy_at_1_bar_kJ_per_mol": {"298 K": 17, "500 K": 14, "700 K": 12}, "D3(BJ)_dispersion's_part_of_PBE0's_value_kJ_per_mol": 0.2}, "barrier": {"path": "One step, in the reactant's spin, in which one molecule of the co-reactant binds to the centre, and passes a hydrogen to the leaving ligand's donor atom. No other mechanism was searched, and one may be faster. Any complex of the two reactants isn't calculated here. Where a Lewis acid meets a base such as NH3 or H2O, the barrier from their complex can be higher by 100 kJ/mol or more.", "search": "It's the lowest found in 16 tries with the learned potential OrbMol-v2, refined in PBE0-D3(BJ). It was followed downhill to both sides in PBE0-D3(BJ) too.", "check_against_measurements": "This kind of step is unchecked, as the check had no such case. A check on 9 measured activation energies (of β-hydride elimination from alkyls of B, Al and Ga, and of the decay of SiH4, Si2H6 and GeH4) missed its marks, as only 5 gave a saddle in PBE0. With ωB97M-V added for such saddles, 9 of the same cases give one, and ωB97M-V is off by a mean of 10 kJ/mol (6.3%), and most on Si2H6, whose saddle lies under its products. Its changes between like molecules are 83% off, and too few are clear for a verdict.", "from_the_separate_reactants_to_the_saddle_without_tunnelling": {"enthalpy_at_298_K_kJ_per_mol": {"ωB97M-V": 61.2, "PBE0-D3(BJ)": 54.5, "r²SCAN-D4": 51.1, "ωB97M(2)": 55.4, "CCSD(T)": 55.1}, "agreement": "The 5 values agree on its sign. They span 10 kJ/mol, or 17% of ωB97M-V's.", "its_parts_kJ_per_mol": {"ωB97M-V electronic energy": 71.1, "spin–orbit shift": 0.2, "PBE0-D3(BJ) zero-point energy": -4.7, "heating to 298 K": -5.3}, "PBE0-D3(BJ)_entropy_at_298_K_J_per_mol_K": -143, "ωB97M-V_Gibbs_energy_at_1_bar_kJ_per_mol": {"298 K": 104, "500 K": 133, "700 K": 162}, "D3(BJ)_dispersion's_part_of_PBE0's_value_kJ_per_mol": -12.9}, "saddle_in_PBE0-D3(BJ)": {"imaginary_wavenumber_cm⁻¹": 589, "breaking": [{"bond": "N–H", "length_Å": 1.513, "order": 0.26}, {"bond": "W–Cl", "length_Å": 2.839, "order": 0.24}], "forming": [{"bond": "Cl–H", "length_Å": 1.416, "order": 0.63}, {"bond": "W–N", "length_Å": 2.015, "order": 0.8}], "moving_hydrogen's_intrinsic_charge_e": 0.25, "centre's_intrinsic_charge_e": 1.58, "atoms_Å": "W 0.000 0.000 0.000; O 0.233 -0.491 1.596; Cl -0.707 1.269 -1.892; Cl -0.316 -1.982 -0.962; Cl 2.150 0.464 -0.549; Cl 0.139 2.586 1.164; N -1.818 0.620 0.609; H -1.073 1.865 1.041; H -2.504 0.941 -0.058; H -2.207 0.246 1.464"}}, "rates": {"method": "Transition-state theory for this one path, with no tunnelling or recrossing, for a free precursor molecule in 100 Pa of the co-reactant. It's capped where the step or its reverse would outrun the collisions of hard spheres 5 Å across. Where the two bind by over about 90 kJ/mol, most of the precursor can be held as their complex, and reacts more slowly than this. It's the forward rate alone, in the high-pressure limit, so a small molecule at a reactor's pressure can be far slower, and a surface far faster. The rates aren't checked against measurements, and an error of 10 kJ/mol changes one 8-fold at 300 °C. The methods share their entropies, whose error can be tenfold too, and isn't in the spread.", "200 °C": {"log10_of_the_rate_per_s": {"ωB97M-V": -4.3, "PBE0-D3(BJ)": -3.6, "r²SCAN-D4": -3.2, "ωB97M(2)": -3.7, "CCSD(T)": -3.6}, "spread_across_methods_in_powers_of_ten": 1.1, "in_ωB97M-V": {"set_by": "the saddle", "ΔH_kJ_per_mol": 62, "log10_of_the_prefactor_of_exp(−ΔH/RT)_per_s": 2.5}}, "300 °C": {"log10_of_the_rate_per_s": {"ωB97M-V": -3.0, "PBE0-D3(BJ)": -2.4, "r²SCAN-D4": -2.1, "ωB97M(2)": -2.5, "CCSD(T)": -2.5}, "spread_across_methods_in_powers_of_ten": 0.9, "in_ωB97M-V": {"set_by": "the saddle", "ΔH_kJ_per_mol": 63, "log10_of_the_prefactor_of_exp(−ΔH/RT)_per_s": 2.7}}, "400 °C": {"log10_of_the_rate_per_s": {"ωB97M-V": -2.1, "PBE0-D3(BJ)": -1.6, "r²SCAN-D4": -1.4, "ωB97M(2)": -1.7, "CCSD(T)": -1.7}, "spread_across_methods_in_powers_of_ten": 0.8, "in_ωB97M-V": {"set_by": "the saddle", "ΔH_kJ_per_mol": 64, "log10_of_the_prefactor_of_exp(−ΔH/RT)_per_s": 2.8}}}, "species": [{"species": "WOCl4", "name": "tetrachlorooxotungsten", "formula": "Cl4OW", "spin": "singlet", "starts_relaxed": {"by the learned potential": 16, "by DFT, until clearly higher": 3}, "in_PBE0-D3(BJ)": {"bonds_to_the_centre": [{"ligand": "O", "count": 1, "distances_Å": {"W–O": 1.662}, "bond_order": 1.98, "relaxed_force_constant_N_per_m": 1019, "ligand's_intrinsic_charge_e": -0.4}, {"ligand": "Cl", "count": 4, "distances_Å": {"W–Cl": 2.281}, "bond_order": 0.89, "relaxed_force_constant_N_per_m": 235, "ligand's_intrinsic_charge_e": -0.28}], "angles_degrees": {"Cl–W–Cl": [87, 152], "Cl–W–O": [104]}, "centre's_charge_e": {"intrinsic": 1.54, "Bader": 2.67}, "dipole_moment_D": 0.58, "highest_filled_level_eV": -8.94, "orbital_gap_eV": 4.01, "zero_point_energy_kJ_per_mol": 23.2, "entropy_at_298_K_J_per_mol_K": 383, "strongest_harmonic_infrared_bands_[cm⁻¹,km/mol]": [[154, 31], [264, 3], [391, 299], [411, 6], [1092, 89]], "atoms_Å": "W 0.000 0.000 0.000; O -0.677 -0.722 1.335; Cl -1.793 0.533 -1.306; Cl 0.365 -1.734 -1.436; Cl 2.242 -0.050 0.422; Cl 0.086 2.213 0.551"}}, {"species": "NH3", "name": "ammonia", "formula": "H3N", "smiles": "N", "spin": "singlet"}, {"species": "WOCl3(NH2)", "name": "amidotrichlorooxotungsten", "formula": "H2Cl3NOW", "spin": "singlet", "starts_relaxed": {"by the learned potential": 24, "by DFT, until clearly higher": 5}, "in_PBE0-D3(BJ)": {"bonds_to_the_centre": [{"ligand": "O", "count": 1, "distances_Å": {"W–O": 1.664}, "bond_order": 1.99, "relaxed_force_constant_N_per_m": 1001, "ligand's_intrinsic_charge_e": -0.44}, {"ligand": "Cl", "count": 2, "distances_Å": {"W–Cl": 2.308}, "bond_order": 0.8, "relaxed_force_constant_N_per_m": 140, "ligand's_intrinsic_charge_e": -0.35}, {"ligand": "Cl", "count": 1, "distances_Å": {"W–Cl": 2.318}, "bond_order": 0.81, "relaxed_force_constant_N_per_m": 211, "ligand's_intrinsic_charge_e": -0.36}, {"ligand": "NH2", "count": 1, "distances_Å": {"W–N": 1.921}, "bond_order": 1.16, "relaxed_force_constant_N_per_m": 402, "ligand's_intrinsic_charge_e": -0.11}], "angles_degrees": {"Cl–W–Cl": [84, 85, 140], "Cl–W–N": [89, 160], "Cl–W–O": [102, 110], "N–W–O": [98]}, "centre's_charge_e": {"intrinsic": 1.61, "Bader": 2.71}, "dipole_moment_D": 4.23, "highest_filled_level_eV": -8.27, "orbital_gap_eV": 4.56, "zero_point_energy_kJ_per_mol": 86.6, "entropy_at_298_K_J_per_mol_K": 402, "strongest_harmonic_infrared_bands_[cm⁻¹,km/mol]": [[407, 100], [612, 123], [706, 82], [1089, 108], [3566, 150]], "atoms_Å": "W 0.000 0.000 0.000; O -1.214 -0.907 -0.689; Cl -0.894 1.549 1.458; Cl 2.042 -0.604 -0.888; Cl 0.145 1.793 -1.462; N 0.361 -1.140 1.504; H -0.148 -2.000 1.647; H 1.046 -0.990 2.232"}}, {"species": "HCl", "name": "hydrogen chloride", "formula": "HCl", "smiles": "Cl", "spin": "singlet"}], "run_times": ["search over shapes, conformers and spins, with the learned potential OrbMol-v2, 4 runs (2 to 8 atoms): 9 to 41 s each on 4 vCPUs (AMD EPYC).", "PBE0-D3(BJ) relaxations and vibrations, in the DFT code, 3 runs (2 to 6 atoms): 4 to 598 s each on 4 vCPUs (AMD EPYC).", "single points in four functionals, with PBE0's charges and bond orders, in the DFT code, 3 runs (2 to 6 atoms): 8 to 90 s each on 4 vCPUs (AMD EPYC).", "PBE0-D3(BJ) relaxations and vibrations, in the DFT code (8 atoms): 568 s on 8 vCPUs (AMD EPYC).", "single points in four functionals, with PBE0's charges and bond orders, in the DFT code, 2 runs (8 to 10 atoms): 56 to 64 s each on 8 vCPUs (AMD EPYC).", "PBE0 single points without and with spin–orbit coupling, in the DFT code, 5 runs (2 to 10 atoms): 3 to 18 s each on 4 vCPUs (AMD EPYC).", "CCSD(T) in a triple-zeta basis, and MP2 in a quadruple-zeta one, in the DFT code, 3 runs (6 to 10 atoms): 43 to 174 s each on 16 vCPUs (AMD EPYC).", "CCSD(T) in a triple-zeta basis, and MP2 in a quadruple-zeta one, in the DFT code, 2 runs (2 to 4 atoms): 3 s each on 4 vCPUs (AMD EPYC).", "search for the saddle point, with the learned potential OrbMol-v2 (10 atoms): 76 s on 4 vCPUs (AMD EPYC).", "PBE0-D3(BJ) saddle search and vibrations, in the DFT code (10 atoms): 527 s on 8 vCPUs (AMD EPYC)."]}